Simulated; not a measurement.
{"formula": "SrSiO3", "space_group": "C2/c", "property": "relaxed structure and ground state", "method": {"name": "SCAN", "program": "VASP 6.6.1", "in_general": "The crystal is relaxed with density functional theory in VASP, a plane-wave PAW code, using SCAN, a meta-GGA functional, with spin. DFT starts from a learned potential's guess (PET-MAD or PET-OMat) where that lies near the starting structure, and from the starting structure too where the guess goes far. A few collinear magnetic orders are tried wherever a moment survives, and the relaxation keeps the starting symmetry unless such an order lowers it. All this is at 0 K, for perfectly ordered crystals, without zero-point energy, spin–orbit coupling, a Hubbard U or long-range dispersion forces. VASP gives the energies, forces and stresses, and our own optimiser moves the atoms and the cell, with the stress corrected for the finite cutoff."}, "structure": {"cell": {"a": 12.289, "b": 7.123, "c": 10.856, "beta": 111.57}, "sites": [["Sr", "4c", 0.25, 0.25, 0], ["Sr", "8f", 0.0865, 0.2417, 0.499], ["Si", "4e", 0, 0.8324, 0.25], ["Si", "8f", 0.1242, 0.4579, 0.2461], ["O", "4e", 0, 0.3684, 0.25], ["O", "8f", 0.0478, 0.065, 0.8896], ["O", "8f", 0.1069, 0.31, 0.7476], ["O", "8f", 0.127, 0.408, 0.1044], ["O", "8f", 0.2225, 0.4058, 0.3848]], "relaxed_in": "SCAN", "starting_structure": "a measured one from the Crystallography Open Database", "before_relaxation": {"space_group": "C2/c", "cell": {"a": 12.333, "b": 7.146, "c": 10.885, "beta": 111.57}, "sites": [["Sr", "4c", 0.25, 0.25, 0], ["Sr", "8f", 0.0873, 0.2396, 0.4992], ["Si", "4e", 0, 0.8319, 0.25], ["Si", "8f", 0.1241, 0.4574, 0.246], ["O", "4e", 0, 0.369, 0.25], ["O", "8f", 0.0468, 0.0658, 0.8888], ["O", "8f", 0.1072, 0.3097, 0.7495], ["O", "8f", 0.1272, 0.4067, 0.1045], ["O", "8f", 0.222, 0.4059, 0.3832]]}}, "values": {"volume_Å3_per_atom": 14.73, "density_g_per_cm3": 3.69, "formation_energy_eV_per_atom": -3.28, "band_gap_eV": 5.24, "least_direct_gap_eV": 5.29, "magnetic_order": "none"}, "measured": ["Measured at 293 K: a = 12.333 Å, b = 7.146 Å, c = 10.885 Å and β = 111.57° (Nishi, Acta Crystallographica C, 1997; COD 2006166). The relaxed volume is 0.9% smaller. In the measured cell, the relaxed fractional coordinates put every atom within 0.02 Å of its measured place."], "notes_on_the_results": {"notes": ["Relaxed SrSiO₃: space group C2/c, 30 atoms in the primitive cell, 14.73 Å³ per atom, 3.69 g/cm³", "Neighbours: Sr1 and Sr2 have 8 O at 2.45 to 2.72 Å. Si1 and Si2 have 4 O at 1.59 to 1.67 Å [SiO₄ tetrahedron, angles 105 to 126°]. O1 and O3 have 2 Si at 1.67 Å (135° apart) and 2 Sr at 2.66 to 2.69 Å. O2, O4 and O5 have 1 Si at 1.59 Å and 3 Sr at 2.45 to 2.72 Å. The shortest Si–Si distance is 3.08 Å and Sr–Si 3.31 Å.", "Formation energy: −3.280 eV per atom, from fcc Sr (space group Fm-3m, ferromagnetic in SCAN, unlike the real metal), Si (space group Fd-3m) and O₂ molecules.", "Magnetism: no moments survive from a start with parallel spins.", "Band gap (SCAN): 5.24 eV, indirect, from a point near k = (0.09, 0, 0.3) to Γ. At their nearest, the two edges' k-points lie 0.21 Å⁻¹ apart. The least direct gap is 5.29 eV, at Γ. Here k is in the reciprocal axes of the conventional cell."]}, "run_times": {"this_calculation": ["VASP, SCAN single point (30 atoms, 15 k-points, spin-polarised, light settings): 10 min on 4 vCPUs (AMD EPYC).", "VASP, SCAN single point (30 atoms, 63 k-points): 6.5 min on 16 vCPUs (AMD EPYC).", "The learned potential PET-OMat, finite-difference Hessian to precondition DFT's relaxation (30 atoms): 14 s on 4 vCPUs (AMD EPYC).", "VASP, SCAN relaxation (30 atoms, 15 k-points, 3 steps): 5.6 min on 16 vCPUs (AMD EPYC).", "VASP, SCAN single point with band energies (30 atoms, 24 k-points, bands at 79 k-points): 14 min on 16 vCPUs (Intel Xeon).", "Together these used 7.8 vCPU-hours."]}}